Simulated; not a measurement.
{"material": "amorphous Mo₅₁W₄₉", "nominal_atomic_percent": {"Mo": 51.0, "W": 49.0}, "how_its_cells_were_made": "The learned potential PET-MAD-S 1.6 cooled 6 melts of about 100 atoms (starting temperature 2600 to 3000 K) at 21 to 210 K/ps, with its pressure corrected to DFT's, to 45% of their starting temperature, and then to 300 K in a few ps. VASP, in r²SCAN at one k-point, without spin, then relaxed each glass's atoms and volume at 0 K. So fast a quench leaves more disorder than a real glass has, and the composition may really crystallise or unmix.", "cell": "Number 4 of 5. One cell's values scatter about the glass's.", "atoms_in_the_cell": {"Mo": 51, "W": 49}, "structure": {"method": "A learned potential's quench, relaxed in r²SCAN by VASP.", "cubic_cell_side_angstrom": 11.761, "positions_angstrom": {"Mo": [[6.99, 3.32, 4.29], [1.32, 5.58, 1.47], [11.21, 9.43, 9.92], [6.1, 5.64, 7.78], [1.97, 1.92, 2.72], [4.15, 11.36, 10.32], [10.51, 4.91, 8.5], [5.54, 5.03, 10.61], [3.58, 5.57, 6.26], [0.29, 2.54, 4.81], [1.84, 3.48, 11.46], [8.64, 5.56, 4.45], [4.52, 7.91, 5.85], [0.54, 1.37, 0.31], [4.84, 8.56, 3.16], [7.82, 1.5, 2.48], [2.35, 1.44, 9.6], [2.49, 9.07, 4.17], [10.73, 0.75, 2.8], [2.54, 8.08, 1.09], [2.28, 8.34, 7.18], [7.45, 10.97, 7.58], [9.5, 2.81, 4.51], [9.57, 1.49, 0.35], [2.94, 5.73, 10.82], [7.58, 8.48, 4.26], [7.88, 5.78, 0.31], [8.13, 4.82, 9.56], [6.66, 6.03, 2.81], [1.82, 4.46, 4.01], [5.16, 3.37, 6.47], [7.55, 2.77, 11.29], [8.89, 11.29, 10.4], [10.54, 10.85, 7.92], [11.03, 4.97, 6.08], [10.52, 3.9, 11.18], [4.34, 1.04, 7.77], [9.22, 7.59, 2.47], [3.67, 4.05, 8.79], [5.73, 10.14, 5.47], [10.63, 2.4, 7.2], [6.23, 5.93, 5.28], [10.45, 5.98, 1.01], [1.1, 0.83, 7.04], [0.5, 6.08, 10.53], [0.38, 9.69, 5.96], [6.2, 3.77, 1.48], [5.84, 0.98, 5.01], [6.96, 7.23, 10.0], [9.06, 2.17, 9.18], [6.32, 3.08, 8.7]], "W": [[9.03, 8.62, 11.74], [1.93, 8.22, 9.87], [1.86, 10.65, 8.52], [3.43, 6.42, 3.41], [7.78, 1.63, 6.73], [3.21, 10.85, 6.14], [8.74, 8.98, 8.91], [8.88, 3.89, 1.98], [10.44, 0.3, 5.63], [1.39, 10.71, 1.96], [4.46, 8.41, 10.92], [8.54, 10.62, 1.64], [3.18, 0.92, 0.67], [9.08, 9.51, 6.11], [6.26, 10.82, 2.88], [11.33, 7.81, 7.71], [10.55, 9.96, 3.53], [1.49, 5.81, 8.17], [11.49, 3.25, 1.97], [1.73, 10.61, 11.19], [10.44, 7.56, 5.0], [4.13, 7.01, 8.66], [1.09, 11.65, 4.39], [11.04, 5.26, 3.56], [8.78, 6.75, 7.06], [0.56, 3.21, 9.17], [1.29, 6.68, 5.44], [4.79, 6.33, 1.09], [11.4, 0.58, 9.8], [6.65, 9.96, 10.72], [2.01, 3.42, 6.82], [6.31, 0.41, 0.45], [8.22, 4.14, 6.84], [8.29, 11.49, 4.4], [6.45, 0.64, 9.41], [0.53, 7.73, 2.96], [4.75, 2.4, 10.87], [3.15, 1.73, 5.17], [6.65, 8.29, 7.44], [4.68, 9.82, 8.31], [4.27, 10.17, 1.05], [9.8, 6.82, 10.11], [10.9, 10.84, 0.52], [4.4, 3.85, 4.01], [6.67, 8.39, 1.22], [11.72, 8.35, 0.47], [3.59, 3.98, 1.43], [3.68, 11.34, 3.45], [4.97, 1.65, 2.52]]}}, "density": {"method": "The volume that VASP's r²SCAN gave after the learned potential's quench.", "known_error": "Against 31 measured amorphous metals it was 3% high on average, and its root-mean-square error in a change was 9%.", "g_per_cm3": 14.2}, "resistivity": {"method": "Calculated by the Kubo–Greenwood formula, in r²SCAN without spin, by our plane-wave PAW DFT code, at 500 eV on a shifted 3×3×3 mesh. The formula's delta function is broadened to a half-width of 0.1 eV at 1/e of its height. The conductivity is averaged over the axes. The structure is VASP's relaxed one, with no thermal motion, so the temperature enters only by the Fermi function. Spin–orbit coupling, localisation beyond the cell, and a real sample's impurities, voids and surfaces are left out.", "known_error": "It narrowly missed our bar on 93 measured amorphous metals with under 40% of Mn, Fe and Co. It was about 10% low on average, and the root-mean-square error of the logarithm was 26% (32% among films), against 53% for one constant. By a split made afterwards, the 71 that are based on transition metals give 21% against 28%, with 83% of clearly different pairs in the right order, where our bar is 85%. All ten that measure over 300 µΩ cm came out at 0.4 to 0.7 of that. Only one of the 93 held nitrogen, and none was a boride or phosphide of an early transition metal.", "cautions": ["Some of these results are doubtful; see the notes after them."], "at_300_k_microohm_cm": 114.0, "at_other_broadenings_microohm_cm": {"0.05 eV": 117.0, "0.2 eV": 113.0, "0.4 eV": 112.0}, "notes_on_the_results": {"cautions": ["In this cell, Bragg reflections are stronger than in most of our glasses, and such partial order can lower the resistivity.", "Among the checked alloys that were calculated at 100 to 200 µΩ cm, one constant did as well as this method (22%), so a small difference from another such alloy may not be real."]}}, "density_of_states": {"method": "Our sums over the same levels, in r²SCAN without spin, by our plane-wave PAW DFT code, each broadened by exp(−x²/s²) with s = 0.15 eV, and counting both spins.", "known_error": "It wasn't checked against measurements. A measured Sommerfeld coefficient is larger than the bare one, by the electrons' coupling to vibrations and spins.", "at_the_fermi_level_per_ev_and_atom": 0.76}, "run_times": ["r²SCAN ground state and Kubo–Greenwood sums in our DFT code (100 atoms): 313 s on 16 vCPUs (AMD EPYC)."]}